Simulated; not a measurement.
{"formula": "YBrF2", "space_group": "R-3m", "property": "effective masses", "method": {"name": "r²SCAN+rVV10 without spin–orbit coupling or phonons, as the bare bands' conductivity masses, averaged over each edge's carriers at 300 K", "program": "The DFT code and BoltzTraP2 26.3.1", "known_error": "In our tests against HSE06 with spin–orbit coupling, r²SCAN's mean masses were 8% off for the electrons of 12 semiconductors and 13% off for the holes of nine, which were mostly too light."}, "notes": ["A carrier's mass is the harmonic mean over directions.", "The distance to the next band is the least at one k-point, among the states within 0.1 eV of the edge.", "A density-of-states mass gives the effective density of states at 300 K, and can lie under the conductivity mass where a band isn't parabolic.", "Spin–orbit coupling splits a degenerate valence top, and can make the holes' density-of-states mass lighter.", "Values are capped at 50 mₑ. A heavier mass is only rough, and the interpolation's noise can make it far too light.", "Coordinates of k are in the reciprocal axes of the conventional cell.", "The remaining notes are on the crystal's structure and ground state.", "The gap of a halide in r²SCAN+rVV10 is typically 25 to 35% too narrow, by our tests."], "values": {"electron_mass_mₑ": 2.1, "electron_masses_by_direction_mₑ": {"in the ab plane": 1.6, "along c": 6.5}, "electron_density_of_states_mass_mₑ": 1.9, "effective_density_of_conduction_states_at_300_K_per_cm3": 6.4e+19, "conduction_bottom_at": "Γ", "distance_to_the_next_conduction_band_eV": 0.13, "hole_mass_mₑ": 2.2, "hole_masses_by_direction_mₑ": {"in the ab plane": 1.5, "along c": "over 50"}, "hole_density_of_states_mass_mₑ": 5.0, "effective_density_of_valence_states_at_300_K_per_cm3": 2.8e+20, "valence_top_at": "zone-boundary point k = (0, 0, 1.5)", "distance_to_the_next_valence_band_eV": 0.0}, "structure": {"cell": {"a": 3.93, "c": 31.276}, "sites": [["Y", "6c", 0, 0, 0.1132], ["Br", "6c", 0, 0, 0.2827], ["F", "6c", 0, 0, 0.1853], ["F", "6c", 0, 0, 0.4513]], "relaxed_in": "r²SCAN+rVV10", "starting_structure": "a calculated one, made by putting other elements into a structure from the Materials Project or the Crystallography Open Database and relaxing it with the learned potential PET-OMat"}, "ground_state": {"method": "r²SCAN+rVV10", "program": "dft", "energy_above_hull_meV_per_atom": 1, "magnetic_order": "none"}, "notes_on_the_results": {"notes": ["The valence band comes within 0.02 eV of its top at Γ too.", "Holes, whose edge lies at the zone-boundary point k = (0, 0, 1.5): 1.46 mₑ in the ab plane and 770 along c, with a harmonic mean of 2.19. Their band comes within 0.02 eV of that edge at Γ, where the gap counts as direct. Their density-of-states mass, with all bands and valleys, is 5.00 mₑ. Two bands meet at the edge, to within 5 meV."]}, "run_times": {"this_property": ["r²SCAN+rVV10 single point with band energies, 4 runs (8 atoms, 100 k-points): from 3 s (bands at 1 k-point) to 9 s (bands at 109 k-points) on 4 vCPUs (AMD EPYC), summing to 22 s.", "r²SCAN+rVV10 single point with band energies, 2 runs (8 atoms, 100 k-points, bands at 320 k-points): 6 to 7 s each on 16 vCPUs.", "BoltzTraP2, band interpolation and Boltzmann transport (8 atoms, 8 bands, 219 irreducible k-points): 6 s on 4 vCPUs (AMD EPYC).", "Together these used 5.3 vCPU-minutes."]}}